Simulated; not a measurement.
{"formula": "KFeNpN3", "space_group": "P-1", "property": "orbital make-up of the electronic states", "method": {"name": "r²SCAN, with Löwdin's projections of the states", "program": "our DFT code", "known_error": "In our tests on 61 crystals, our DFT code and VASP agreed within 0.05 eV on a centre and 1 point on a share nine times in ten, but another choice of orbitals often changes a share by 10 to 60% of itself, and typically moves a centre by 0.1 eV, or by 0.3 for an early metal's d and 0.7 for a metal's p."}, "notes": ["Our DFT code projects the states on free atoms' orbitals, made orthogonal by Löwdin's method, and our own script averages over energy, so counts and shares are approximate.", "A shell's centre is the mean energy of the middle 80% of its filled states, over all its element's atoms, and its marks are the means around their 10% and 90% points. Its count includes its share of the bonds, so a formally empty shell has one too.", "What a shell has below the lowest energy that is counted, as in the 2s bands of N, O and F, is left out, so its count can be short.", "Energies are from the valence-band top, and states are counted down to −12 eV, or −17 for K 3p. A shell may have gaps between its marks, so its centre is a mean and needn't be a level. Weight in a distant band can pull a mark far out, and the centre too.", "In reality the 5f states of Np are much changed by spin–orbit coupling and by correlation, which are left out, so their figures are only a rough guide.", "The shares of the highest filled and the lowest empty state are means over any states that are degenerate with them. Those within 0.3 eV can differ, since a flatter band nearby can outweigh that state.", "The rest of the states lies in shells that aren't named, such as most elements' outer s, or in no orbital, as between the atoms. Most metals' empty p shells aren't projected on, so their neighbours' counts and shares take in part of that weight.", "The d shell of Np is wide enough to take in part of the neighbours' states, so its weight in the filled states can be too high.", "The remaining notes are on the crystal's structure and ground state.", "A partly filled 5f shell has several states in r²SCAN, and a calculation can end in one that is up to 0.1 eV per atom above the lowest, with another gap and another ranking of the magnetic orders. An order of the 5f electrons can distort a crystal far more here than it really does: in our tests it strained a cubic one by 3.5%.", "The ground state's moments on neptunium are the spins alone, without the orbital moments that spin–orbit coupling brings. The real moments on neptunium, and their order, may be quite different, or they may vanish.", "r²SCAN puts the filled 5f levels of neptunium too high and the empty ones too low, so the real gap may be much wider than r²SCAN's.", "The ground state's two gaps alone don't show whether spin–orbit coupling has inverted the bands.", "r²SCAN can choose the wrong magnetic order, or give one to a crystal that really has none."], "values": {"filled_shells": {"K 3p": {"electrons_per_atom": 6.0, "centre_eV": -14.6, "lower_mark_eV": -14.9, "upper_mark_eV": -14.3}, "Fe 3d": {"electrons_per_atom": 6.3, "centre_eV": -3.23, "lower_mark_eV": -5.6, "upper_mark_eV": -0.5}, "Np 6d": {"electrons_per_atom": 1.8, "centre_eV": -3.58, "lower_mark_eV": -6.3, "upper_mark_eV": -1.7}, "Np 5f": {"electrons_per_atom": 3.9, "centre_eV": -1.22, "lower_mark_eV": -3.2, "upper_mark_eV": -0.1}, "N 2p": {"electrons_per_atom": 3.9, "centre_eV": -3.33, "lower_mark_eV": -5.4, "upper_mark_eV": -1.4}}, "shares_within_0.3_eV_of_the_valence_band_top_percent": {"Np 5f": 49, "Fe 3d": 34, "N 2p": 10, "Np 6d": 3, "the rest": 4}, "shares_within_0.3_eV_of_the_conduction_band_bottom_percent": {"Fe 3d": 58, "N 2p": 23, "Np 5f": 10, "Np 6d": 2, "the rest": 7}, "shares_of_the_highest_filled_state_percent": {"Fe 3d": 54, "Np 5f": 27, "N 2p": 13, "Np 6d": 3, "the rest": 4}, "shares_of_the_lowest_empty_state_percent": {"Fe 3d": 52, "N 2p": 24, "Np 5f": 14, "Np 6d": 1, "the rest": 9}}, "structure": {"cell": {"a": 3.476, "b": 7.775, "c": 8.01, "alpha": 75.96, "beta": 89.6, "gamma": 86.82}, "sites": [["K", "2i", 0.2309, 0.1954, 0.2842], ["Fe", "2i", 0.2402, 0.0771, 0.901], ["Np", "2i", 0.2653, 0.6559, 0.3396], ["N", "2i", 0.1915, 0.165, 0.6604], ["N", "2i", 0.2731, 0.8447, 0.0466], ["N", "2i", 0.2915, 0.5253, 0.6384]], "relaxed_in": "r²SCAN", "starting_structure": "a calculated one from the Alexandria database"}, "ground_state": {"method": "r²SCAN", "program": "our DFT code", "energy_above_hull_meV_per_atom": 38, "magnetic_order": "antiferromagnetic"}, "notes_on_the_results": {"notes": ["The highest energy at which K 3p holds most of the states is −14.35 eV, with no empty range between that and the next filled states.", "The remaining notes are on the crystal's structure and ground state.", "The crystal's relaxation began in space group P2_1/m with 12 atoms in the primitive cell, and didn't keep that symmetry."]}, "run_times": {"this_property": ["Our DFT code, r²SCAN single point with density of states (24 atoms, 80 k-points, 504-point k-mesh for the density of states, spin-polarised): 6.2 min on 16 vCPUs (Intel Xeon)."]}}